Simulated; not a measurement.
{"material": "amorphous Bi₅₀Zr₅₀ oxide", "nominal_atomic_percent": {"Bi": 18.18, "O": 63.64, "Zr": 18.18}, "how_its_cells_were_made": "The learned potential PET-MAD-S 1.6 cooled 6 melts of about 99 atoms (starting temperature 4000 to 4400 K) at 87 to 97 K/ps, with its pressure corrected to DFT's, to 45% of their starting temperature, and then to 300 K in a few ps. VASP, in r²SCAN+rVV10 without spin, then relaxed each glass's atoms and volume at 0 K. Springs kept the hot anions from pairing. So fast a quench leaves more disorder than a real glass has, and the composition may really crystallise or unmix.", "cell": "Number 3 of 6. One cell's values scatter about the glass's.", "atoms_in_the_cell": {"Bi": 18, "O": 63, "Zr": 18}, "structure": {"method": "A learned potential's quench, last relaxed in r²SCAN+rVV10 by our DFT code.", "cubic_cell_side_angstrom": 11.477, "positions_angstrom": {"Bi": [[4.45, 9.82, 3.47], [0.51, 7.27, 10.01], [7.19, 2.81, 9.35], [3.86, 9.63, 11.45], [2.65, 6.76, 1.9], [4.98, 3.99, 2.64], [6.82, 6.93, 10.11], [3.87, 8.04, 8.23], [10.57, 6.31, 3.14], [3.51, 1.38, 9.39], [6.76, 7.1, 2.14], [0.57, 9.59, 2.23], [1.12, 8.19, 5.88], [1.59, 1.8, 6.32], [11.27, 2.42, 9.84], [8.47, 4.06, 1.54], [10.65, 5.0, 6.97], [1.14, 3.29, 2.21]], "O": [[8.87, 6.22, 1.81], [4.9, 2.86, 11.43], [10.96, 1.41, 5.83], [7.37, 8.12, 0.38], [10.09, 8.14, 9.45], [5.44, 10.37, 7.48], [7.63, 9.0, 8.11], [3.4, 6.21, 9.29], [10.39, 4.19, 2.61], [6.96, 5.62, 5.97], [5.86, 1.03, 9.75], [8.29, 8.37, 5.67], [11.21, 1.41, 2.61], [10.69, 7.58, 6.55], [0.76, 3.26, 4.38], [1.26, 5.47, 2.97], [6.15, 10.98, 2.37], [4.9, 8.57, 1.87], [10.81, 0.57, 10.86], [5.83, 10.45, 11.28], [5.6, 7.43, 7.17], [8.21, 10.2, 10.41], [1.33, 8.2, 8.27], [3.06, 3.61, 9.28], [3.03, 4.94, 0.75], [0.5, 5.51, 8.79], [8.8, 11.25, 3.09], [9.78, 10.28, 0.99], [0.59, 3.37, 7.51], [3.35, 6.12, 6.46], [10.99, 9.08, 3.99], [5.81, 2.04, 2.37], [2.86, 3.6, 6.38], [7.21, 4.3, 3.38], [3.21, 10.44, 9.39], [6.06, 4.6, 9.49], [5.39, 8.26, 4.69], [2.36, 8.95, 3.19], [7.7, 0.73, 0.71], [7.59, 0.31, 7.88], [5.96, 1.94, 4.96], [8.47, 1.61, 5.33], [7.92, 8.79, 2.81], [9.91, 2.79, 0.23], [8.69, 2.22, 2.76], [3.05, 3.26, 3.31], [5.38, 8.51, 9.74], [6.76, 2.79, 7.3], [3.73, 0.09, 0.82], [1.34, 0.98, 8.56], [0.19, 7.58, 1.66], [4.99, 4.37, 4.82], [5.58, 6.13, 0.14], [10.52, 10.63, 8.43], [0.93, 5.57, 5.96], [0.74, 9.58, 10.5], [6.72, 10.85, 5.13], [9.67, 2.18, 8.53], [3.68, 6.19, 3.7], [1.42, 10.18, 6.61], [9.38, 4.08, 5.28], [9.6, 10.46, 6.11], [4.1, 1.3, 7.39]], "Zr": [[5.13, 6.31, 5.46], [9.54, 8.9, 7.49], [1.31, 10.38, 8.59], [10.23, 10.11, 10.46], [5.55, 1.01, 0.62], [5.94, 0.91, 6.68], [6.52, 9.08, 6.29], [10.21, 2.5, 4.25], [7.18, 3.8, 5.37], [2.28, 4.88, 7.89], [9.08, 9.67, 4.28], [9.75, 1.0, 1.25], [7.12, 0.94, 3.59], [6.57, 10.46, 9.28], [9.42, 0.8, 7.01], [4.29, 4.67, 10.66], [2.48, 4.71, 4.74], [7.64, 10.08, 1.11]]}}, "density": {"method": "The volume that VASP's r²SCAN+rVV10 gave after the learned potential's quench.", "known_error": "It was 4% from the measured density (root mean square) in 45 oxide glasses and dense films.", "g_per_cm3": 7.04}, "thermal_conductivity": {"method": "Calculated by the harmonic theory of Allen and Feldman, in r²SCAN+rVV10 without spin, by our plane-wave PAW DFT code. That relaxed the cell's atoms again at its volume, to 0.003 eV/Å, and found its force constants by perturbation theory, at 500 eV and Γ. They were interpolated to 4×4×4 wavevectors, with the long-ranged forces of the Born charges. A mode's diffusivity sums its couplings to the others by the heat flux, and we gave that sum's delta function a Gaussian's standard deviation of 0.99 meV, which is four spacings of the lower half of the modes. The modes have Bose–Einstein statistics, and the structure is frozen at every temperature. Anharmonicity, the long free paths of sound waves, any electrons' heat and a film's interfaces are left out.", "known_error": "It usually reads low, and it failed its check on films. For about 55 bulk oxide glasses at room temperature, it gave a median 0.8 of the measured value, and 0.65 to 1.1 for eight in ten. About a quarter of those were measured as diffusivities, which we multiplied by our own heat capacities. For 19 oxide and nitride films the median was 0.8 too, but that range was 0.5 to 1.6, and it predicted the changes between one laboratory's films no better than assuming none. In–Zn and In–Ga–Zn oxides read 0.45 to 0.75, and no oxide of Hf or Zr could be checked. Other temperatures are nearly unchecked, and the cold values can be much lower still, as Si₃N₄'s was at 100 K.", "at_300_k_w_per_m_k": 0.642, "along_x_y_and_z_at_300_k_w_per_m_k": [0.638, 0.637, 0.652], "by_temperature_w_per_m_k": {"100 K": 0.308, "150 K": 0.437, "200 K": 0.531, "250 K": 0.597, "300 K": 0.642, "400 K": 0.697, "500 K": 0.727, "600 K": 0.744}}, "dielectric_response": {"method": "Perturbation theory in r²SCAN+rVV10 by our DFT code, on a shifted 2×2×2 mesh, with the ions' part from the harmonic modes at Γ. One soft mode can dominate that part in a cell.", "known_error": "These weren't themselves checked against measurements. In 356 oxide cells both constants were a median 2% above those of a method in VASP, whose static constant erred by about 25% against measured oxides. That one was 1.6 to 1.8 times too high for five of nine films with much La or Zr, and only 0.4 to 0.6 of the four highest measured constants, those of Nb₂O₅, SrTa₂O₆, LaLuO₃ and a bismuth borate.", "electronic_dielectric_constant": 4.9, "static_dielectric_constant": 28.0, "mean_born_charges_e": {"Bi": 4.01, "O": -2.6, "Zr": 5.1}}, "run_times": ["r²SCAN+rVV10 relaxation, perturbation theory with a field and Allen–Feldman sums in our DFT code (99 atoms): 718 s on 16 vCPUs (AMD EPYC)."]}